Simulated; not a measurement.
{"formula": "InGaSn5", "space_group": "P4/mmm", "property": "Mössbauer parameters", "of": {"nucleus": "119Sn"}, "method": {"name": "r²SCAN", "program": "dft", "known_error": "In our tests its isomer shifts missed 27 measured ones by 0.12 mm/s on average, and its splittings were typically a quarter off, and too large for tin(II)."}, "notes": ["The parameters are for atoms at rest. Velocities are for the γ ray of 23.87 keV. The splitting has the sign of eQVzz, for the excited level's tabulated quadrupole moment Q of −132 mb (Stone, IAEA, INDC(NDS)-0833, 2021). A site's number counts its element's sites in the structure's order.", "The isomer shift is against CaSnO₃ or SnO₂, from the density at the nucleus by a straight line that is fitted to the measured shifts of 27 sites. How well it ranks similar crystals hasn't been tested.", "Spin–orbit coupling is left out, which can move the gradients at and beside In and Sn. In our tests it moved some heavy elements' by next to nothing, and Bi's in Bi₂Se₃ by over half.", "Where the asymmetry is near 1, the signs and Vzz's axis say little.", "The remaining notes are on the crystal's structure and ground state.", "r²SCAN puts grey tin, the reference for Sn, about 0.1 eV per atom too far below white tin, the metal (against the real difference in Mehl et al., arXiv:2010.07168). So a metal's formation energy can be about 0.1 eV too high for each Sn atom, as our fit to measured intermetallics also finds, with a wide scatter. That changes its energy above the hull only where elemental Sn is a competing phase."], "values": {"sites": {"Sn1": {"isomer_shift_mm_per_s": 3.02, "quadrupole_splitting_mm_per_s": -0.35, "Vzz_1e21_V_per_m2": 4.21, "asymmetry": 0, "Vzz_axis": "along c"}, "Sn2": {"isomer_shift_mm_per_s": 2.84, "quadrupole_splitting_mm_per_s": 0.11, "Vzz_1e21_V_per_m2": -1.19, "asymmetry": 0.95, "Vzz_axis": "at right angles to c"}}, "mean_isomer_shift_mm_per_s": 2.87}, "structure": {"cell": {"a": 4.715, "c": 8.438}, "sites": [["In", "1a", 0, 0, 0], ["Ga", "1b", 0, 0, 0.5], ["Sn", "1c", 0.5, 0.5, 0], ["Sn", "4i", 0, 0.5, 0.2874]], "relaxed_in": "r²SCAN", "starting_structure": "a calculated one from the Alexandria database"}, "ground_state": {"method": "r²SCAN", "program": "dft", "energy_above_hull_meV_per_atom": 192, "magnetic_order": "none"}, "notes_on_the_results": {"notes": ["At Sn2, a coarser mesh of k-points changes the quadrupole splitting by 0.02 mm/s.", "By Löwdin's projections, Sn1's valence shell holds 1.68 s and 2.20 p electrons, of which the p orbital along the axis of Vzz holds 0.70 electrons, and the two across it 0.75 each on average; Sn2's valence shell holds 1.60 s and 2.26 p electrons, of which the p orbital along the axis of Vzz holds 0.74 electrons, and the two across it 0.76 each on average. These counts move charge from anions to cations, so they compare only between sites with like neighbours, and to about 0.03 electron. In our tests an imbalance of under 0.2 electron followed the gradient poorly. In a few test crystals an s electron was worth about +3.6 mm/s of shift, and a p electron −0.4."]}, "run_times": {"this_property": ["r²SCAN single point with electric field gradients (7 atoms, 2,016 k-points): 9 s on 16 vCPUs (AMD EPYC).", "r²SCAN single point with electric field gradients (7 atoms, 980 k-points): 14 s on 4 vCPUs (AMD EPYC).", "r²SCAN single point (7 atoms, 486 k-points): 16 s on 4 vCPUs (AMD EPYC).", "Together these used 4.4 vCPU-minutes."]}}